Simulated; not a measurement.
{"formula": "SrScGe", "space_group": "P4/nmm", "property": "magnetic moments under pressure", "method": {"name": "r²SCAN, from cells of slightly less and more volume with the shape and atoms relaxed, at 0 K", "program": "dft", "known_error": "In our tests of r²SCAN on three strongly magnetic metals, the net moment's fall with pressure was within 12% of the measured one in two of them, but three times too small in YFe₂, and in 29 crystals whose d ln m/d ln V was 1 or more, another meta-GGA found no magnetic order in half, and typically differed by a factor of two in the rest."}, "notes": ["The remaining notes are on the crystal's structure and ground state.", "r²SCAN can give a metal moments that are too large, or that the real one lacks, and can choose the wrong order."], "caution": "The crystal's structure or ground state is in some doubt; see the notes after the results.", "values": {"log_moment_slope_with_log_volume": 0.21, "hydrostatic_bulk_modulus_GPa": 45.1}, "structure": {"origin_choice": 2, "cell": {"a": 4.543, "c": 7.994}, "sites": [["Sr", "2c", 0.25, 0.25, 0.3512], ["Sc", "2a", 0.75, 0.25, 0], ["Ge", "2c", 0.25, 0.25, 0.7811]], "relaxed_in": "r²SCAN", "starting_structure": "a calculated one from the Alexandria database"}, "ground_state": {"method": "r²SCAN", "program": "dft", "energy_above_hull_meV_per_atom": 36, "magnetic_order": "ferromagnetic", "kind_of_order_is_decided_in_this_method": false}, "notes_on_the_results": {"notes": ["With 2% less and more volume (steps of 0.02 in ln V), and the shape and atoms relaxed, in the same magnetic order, the pressure changes by +0.95 and −0.85 GPa, which is a bulk modulus of 45.1 GPa. Each 1% of volume changes a by 0.30% and c by 0.39%.", "The integral of the spin density's size, which is 0.40 μB per atom, changes by −0.42% when squeezed and by +0.41% when stretched, so d ln m/d ln V is 0.21. The net moment doesn't change.", "The remaining notes are on the crystal's structure and ground state.", "The magnetic order is undecided, since the lowest states are too close to rank with confidence."]}, "run_times": {"this_property": ["r²SCAN relaxation in a fixed cell, 5 runs (6 atoms, 512 k-points, spin-polarised): from 14 s (1 step) to 33 s (4 steps) on 16 vCPUs (Intel Xeon), summing to 2.0 min."]}}